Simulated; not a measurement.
{"formula": "Ti2TaAu", "space_group": "P4/mmm", "property": "Mössbauer parameters", "of": {"nucleus": "197Au"}, "method": {"name": "r²SCAN", "program": "dft", "known_error": "Those of linear gold(I) were 11 to 38% too small, and those of square-planar gold(III) up to 1.9 mm/s off, most of all where the measured one is near zero."}, "notes": ["Spin–orbit coupling is left out, which can move the gradients at and beside Ta and Au. In our tests it moved some heavy elements' by next to nothing, and Bi's in Bi₂Se₃ by over half.", "The line was fitted to shifts from −1.47 to +2.45 mm/s, so one outside that range may be further off."], "values": {"sites": {"Au": {"isomer_shift_mm_per_s": null, "quadrupole_splitting_mm_per_s": -3.11, "Vzz_1e21_V_per_m2": -29.3, "asymmetry": 0, "Vzz_axis": "along c"}}}, "structure": {"cell": {"a": 3.248, "c": 6.448}, "sites": [["Ti", "2g", 0, 0, 0.2441], ["Ta", "1c", 0.5, 0.5, 0], ["Au", "1d", 0.5, 0.5, 0.5]], "relaxed_in": "r²SCAN", "starting_structure": "a calculated one from the Alexandria database"}, "ground_state": {"method": "r²SCAN", "program": "dft", "energy_above_hull_meV_per_atom": 61, "magnetic_order": "none"}, "notes_on_the_results": {"notes": ["The parameters are for atoms at rest. Velocities are for the γ ray of 77.3 keV. The splitting has the sign of eQVzz, for the ground level's tabulated quadrupole moment Q of +547 mb (Stone, IAEA, INDC(NDS)-0833, 2021).", "At Au the isomer shift comes out as +5.56 mm/s.", "By Löwdin's projections in the DFT code, Au's d orbitals hold 9.55 electrons, and dxy + dx²−y² − (dxz + dyz)/2 − dz² is +0.05, with z along the axis of Vzz. These counts move charge from anions to cations, so they compare only between sites with like neighbours, and to about 0.03 electron. A positive imbalance makes Vzz more positive, but uneven p orbitals, which aren't counted, often outweigh it.", "The isomer shift is against a source in Pt, from the density at the nucleus by a straight line that is fitted to the measured shifts of 12 sites. It misses those by nearly a fifth of their range, so the shift isn't given as a value."]}, "run_times": {"this_property": ["r²SCAN single point with electric field gradients (4 atoms, 14,872 k-points): 3.6 min on 4 vCPUs (Intel Xeon).", "r²SCAN single point with electric field gradients on a coarser k-mesh as a check (4 atoms, 5,776 k-points): 1.9 min on 4 vCPUs (Intel Xeon).", "r²SCAN single point (4 atoms, 3,200 k-points): 35 s on 4 vCPUs (Intel Xeon).", "Together these used 24 vCPU-minutes."]}}